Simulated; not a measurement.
{"step": "NH2* + O* → NH* + OH*", "face": "RuAl(110)", "about": "Part of a network of reactions for the thermal atomic layer deposition of RuAl on itself. The slab was cut from the crystal at rev-vdW-DF2's lattice (a = 2.993 Å), and is 6.3 Å thick, with its lowest 50% of atoms held and Al and Ru outermost. In rev-vdW-DF2 its surface energy is 42% above that of the lowest face that was tried, (100), at chemical potentials midway between those of the film's equilibria with its two neighbouring solids. In rev-vdW-DF2's tests of this slab with Cl, CO and an adatom, a finer k-mesh than the energies' moved an energy of adsorption by up to 0.007 eV (0.4%), a wider cell (where the site was the same) by 0.01 eV (0.6%), and more held layers by 0.05 eV (2.7%), where the percentages are of those energies' mean size. The clean slab has no moment in rev-vdW-DF2, but r²SCAN+rVV10 has a magnetic state that is 1 meV an atom lower, which isn't used.", "method": "Plane-wave PAW DFT in our DFT code. rev-vdW-DF2 made the structures and vibrations, from starts that learned potentials proposed, and r²SCAN+rVV10, optB88-vdW and RPBE are single points on those structures. optB88-vdW is close kin to rev-vdW-DF2, so their agreement shows little, and RPBE has no dispersion, so it binds large fragments too weakly. A star marks what is adsorbed. Each fragment is alone in its cell on a clean face, where a film that grows is crowded and rough. Energies are electronic, with no zero-point energy unless they say so. The slab is Al32Ru32, with its lowest 32 atoms held, in a cell of 1.01 nm² by 22.5 Å, with a dipole correction. Its k-mesh is 2×2 shifted for structures and 3×3 for energies, which are extrapolated from a Gaussian smearing of 0.2 eV. Each energy had a search for lower electronic states. rev-vdW-DF2's also tested for a magnet, and the other methods have spin only where it found one. Wavenumbers are with the slab held still, so by the reduced mass the stretch of a bond to one of its atoms is too low, by up to about half where that atom is much the lighter. Reactants and products are each at their lowest found, and apart, from runs that aren't among those timed here. Atoms count as bonded within 1.22 times the sum of their covalent radii plus 0.1 Å, and hollows of different stacking aren't told apart.", "search": "The learned potential PET-MAD began 18 scans and 40 guesses with the bonds half made, and refined the lowest, which it also tried at 24 other places. Another learned potential climbed from 32 copies of the lowest tops. DFT tried 4 of the lowest paths, and a lower one may exist. Moves between sites and conformers are taken to be faster than the step. One calculator jumped between all these structures, which is the likely cause of any warning on its trajectory's energy.", "known_errors": ["Against 15 barriers of small molecules on Ru, Rh, Ir and NiAl, derived from measurements (three are those of functionals that match molecular beams, one of them RPBE), the mean absolute error was 0.41 eV (46% of the mean size) in rev-vdW-DF2, 0.50 (55%) in r²SCAN+rVV10, 0.35 (39%) in optB88-vdW and 0.16 (18%) in RPBE. On average rev-vdW-DF2 put the 7 from the gas 0.56 eV (77%) too low, the 5 splittings on the surface 0.29 eV (31%) too low and the 3 recombinations 0.28 eV (22%) too high. In rev-vdW-DF2, 29 differences between them of over 0.2 eV (0.87 on average) were 58% off, and 86% had the right sign. So rev-vdW-DF2 missed our pass mark (0.2 eV and 25%, with differences under 50% off and 85% right in sign). RPBE met it. Trends between faces are barely tested. No measured case had a halogen, a precursor or a large ligand, or was on Mo or a silicide.", "A random 162 steps were searched again on PET-MAD alone, about three times as hard and from another seed. In rev-vdW-DF2 its top was over 0.1 eV lower (about 14% of a typical barrier) in 24, and that much higher in 11. Only 10 of the lower ones were converged saddles that lead to the products, and those were at most 0.5 eV lower.", "As a test of the program alone, VASP made r²SCAN+rVV10 single points on the same structures for 1099 steps of smaller fragments without spin. Its barriers differed from our DFT code's by a mean 0.004 eV (0.6% of their mean size), and by at most 0.03."], "outcome": "The top is a saddle that was converged on DFT's forces, with a negative curvature along its mode. DFT relaxations from its two sides gave the structures before and after it. Those could stop at 0.05 eV/Å, so either may be a shelf and no true minimum.", "top_above_the_reactants_eV": {"rev-vdW-DF2": 0.99, "r²SCAN+rVV10": 0.93, "optB88-vdW": 1.03, "RPBE": 1.04, "range": "0.11 eV, 11% of their mean size (0.10 eV without RPBE)"}, "reaction_energy_eV": {"rev-vdW-DF2": 0.04, "r²SCAN+rVV10": 0.1, "optB88-vdW": 0.03, "RPBE": 0.15, "range": "0.12 eV, of values near zero (0.07 eV without RPBE)", "signs": "too near zero to tell"}, "rates": {"about": "By transition-state theory, at kT/h over the highest in free energy of the top and the two sides, with no tunnelling, diffusion or count of equivalent paths. Where two fragments meet, a constant is per site, and is to be multiplied by both coverages. The adsorbate's atoms vibrate harmonically on a rigid slab, with imaginary modes and those under 50 cm⁻¹ raised to that, which understates the entropy of what is loosely bound.", "°C": [200, 300, 400], "forward": {"rev-vdW-DF2_zero_point_change_to_the_top_eV": -0.16, "rev-vdW-DF2_prefactor_over_the_top_at_300_°C_per_s": "7.2e+12", "log10_rate_constant_per_s": {"rev-vdW-DF2": [4.0, 5.6, 6.7], "r²SCAN+rVV10": [4.6, 6.0, 7.1], "optB88-vdW": [3.5, 5.2, 6.4], "RPBE": [3.5, 5.1, 6.3], "range": [1.1, 0.9, 0.8], "range_without_RPBE": [1.1, 0.8, 0.7]}}, "backward": {"rev-vdW-DF2_zero_point_change_to_the_top_eV": -0.1, "rev-vdW-DF2_prefactor_over_the_top_at_300_°C_per_s": "3.0e+12", "log10_rate_constant_per_s": {"rev-vdW-DF2": [3.5, 5.0, 6.1], "r²SCAN+rVV10": [4.7, 6.0, 7.0], "optB88-vdW": [2.8, 4.5, 5.7], "RPBE": [4.1, 5.5, 6.6], "range": [1.9, 1.5, 1.3], "range_without_RPBE": [1.9, 1.5, 1.3]}}}, "in_rev-vdW-DF2": {"apart": {"NH2*": "N to 2 Ru", "O*": "O to 1 Al and 2 Ru", "NH*": "N to 1 Al and 2 Ru", "OH*": "O to 2 Al"}, "along_the_path": {"before": {"eV_against_the_top_on_the_structures_mesh": -1.01, "parting_N1–H3_Å": 1.03, "forming_H3–O4_Å": 2.52, "bonded": "N to 2 Ru; O to 1 Al and 2 Ru"}, "top": {"eV_against_the_top_on_the_structures_mesh": 0.0, "parting_N1–H3_Å": 1.42, "forming_H3–O4_Å": 1.21, "bonded": "N to 1 Al and 2 Ru; H to 1 Al; O to 1 Al and 2 Ru"}, "after": {"eV_against_the_top_on_the_structures_mesh": -0.72, "parting_N1–H3_Å": 3.1, "forming_H3–O4_Å": 0.97, "bonded": "N to 1 Al and 2 Ru; O to 1 Al and 2 Ru"}}, "at_the_top": {"bonds_to_the_slab_Å": {"N1–Al(s)": [2.01], "N1–Ru(s)": [2.1, 2.1], "H3–Al(s)": [1.86], "O4–Al(s)": [1.89], "O4–Ru(s)": [2.14, 2.14]}, "own_bonds_Å": {"N1–H2": 1.02, "H3–O4": 1.21}, "bader_charge_e": -1.62, "bader_charges_e": {"N1": -1.29, "H2": 0.39, "H3": 0.5, "O4": -1.22}, "work_function_eV": {"clean": 4.91, "with_it": 4.72}, "d_band_centre_of_the_bonded_atoms_when_clean_eV": -0.83, "largest_move_of_a_slab_atom_Å": 0.2, "wavenumbers_cm-1": "1416i 236 282 364 438 499 597 621 769 1136 1701 3368", "structure_Å": "N1 0.00 0.00 1.33; H2 -0.40 0.28 2.24; H3 1.13 -0.80 1.66; O4 2.06 -1.45 1.25; Al(s) 1.06 -0.75 -0.19; Ru(s) 0.22 1.67 0.07; Ru(s) -1.50 -0.76 0.07; Ru(s) 1.99 -3.23 0.05; Ru(s) 3.71 -0.80 0.05"}}, "run_times": ["a search for a fragment's poses with the learned potential PET-MAD (67 atoms): 86 s on 16 vCPUs (Intel Xeon).", "a search for a step's saddles with the learned potential PET-MAD (68 atoms): 954 s on 16 vCPUs (AMD EPYC).", "rev-vdW-DF2 search for a saddle and its ends in our DFT code, with the learned potential PET-MAD choosing the steps, 2 runs (68 atoms): 269 to 468 s each on 16 vCPUs (AMD EPYC).", "rev-vdW-DF2 relaxation of a slab in our DFT code (64 atoms): 22 s on 16 vCPUs (AMD EPYC).", "rev-vdW-DF2 single point on a slab in our DFT code, with a search for lower electronic states, 3 runs (64 to 68 atoms): 40 to 566 s each on 16 vCPUs (Intel Xeon).", "r²SCAN+rVV10 single point on a slab in our DFT code, with a search for lower electronic states, 2 runs (64 to 68 atoms): 60 to 186 s each on 16 vCPUs (AMD EPYC, Intel Xeon).", "optB88-vdW single point on a slab in our DFT code, with a search for lower electronic states, 2 runs (64 to 68 atoms): 60 to 61 s each on 16 vCPUs (Intel Xeon).", "RPBE single point on a slab in our DFT code, with a search for lower electronic states, 2 runs (64 to 68 atoms): 22 to 76 s each on 16 vCPUs (Intel Xeon).", "searches for saddles and their ends with a learned potential, and not DFT (68 atoms): 10 s on one shared H100.", "rev-vdW-DF2 force constants of an adsorbate by finite differences in our DFT code (68 atoms): 243 s on 16 vCPUs (AMD EPYC)."]}